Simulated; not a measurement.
{"formula": "MnSe", "space_group": "P6_3mc", "property": "effective masses", "method": {"name": "r²SCAN without spin–orbit coupling or phonons, as the bare bands' conductivity masses, averaged over each edge's carriers at 300 K", "program": "The DFT code and BoltzTraP2 26.3.1", "known_error": "We have no test on magnets, whose masses depend strongly on the functional."}, "notes": ["A carrier's mass is the harmonic mean over directions.", "The distance to the next band is the least at one k-point, among the states within 0.1 eV of the edge.", "The masses are averaged over magnetic domains.", "The moments are held in their order, which a real crystal may have lost at 300 K. Another order, even of nearly the same energy, can halve or double a heavy mass.", "The remaining notes are on the crystal's structure and ground state.", "r²SCAN can choose the wrong magnetic order, or give one to a crystal that really has none."], "caution": "The crystal's structure or ground state is in some doubt; see the notes after the results.", "values": {"electron_mass_mₑ": 2.1, "electron_masses_by_direction_mₑ": {"in the ab plane": 2.0, "along c": 2.1}, "electron_density_of_states_mass_mₑ": 2.9, "effective_density_of_conduction_states_at_300_K_per_cm3": 1.3e+20, "distance_to_the_next_conduction_band_of_its_spin_eV": 0.0, "hole_mass_mₑ": 1.4, "hole_masses_by_direction_mₑ": {"in the ab plane": 0.99, "along c": 7.7}, "hole_density_of_states_mass_mₑ": 3.6, "effective_density_of_valence_states_at_300_K_per_cm3": 1.7e+20, "distance_to_the_next_valence_band_of_its_spin_eV": 0.0}, "structure": {"cell": {"a": 4.132, "c": 6.769}, "sites": [["Mn", "2b", "1/3", "2/3", 0], ["Se", "2b", "1/3", "2/3", 0.3745]], "relaxed_in": "r²SCAN", "starting_structure": "a measured one from the Crystallography Open Database"}, "ground_state": {"method": "r²SCAN", "program": "dft", "energy_above_hull_meV_per_atom": 0, "magnetic_order": "antiferromagnetic"}, "notes_on_the_results": {"notes": ["The magnetic cell is twice as large as the crystal's primitive cell. That folds the bands, so the next band can be the same one, brought from another wavevector.", "The remaining notes are on the crystal's structure and ground state.", "In its magnetic order, a distortion strains the crystal by up to 0.5%, which is averaged out in the structure that is given.", "Without a U, the gap in r²SCAN of a compound with moments on an open d shell can be several times too narrow."]}, "run_times": {"this_property": ["r²SCAN single point with band energies, 6 runs (8 atoms, 180 k-points, spin-polarised): from 11 s (bands at 34 k-points) to 93 s (bands at 281 k-points) on 16 vCPUs, summing to 5.8 min.", "BoltzTraP2, band interpolation and Boltzmann transport (8 atoms, 20 bands, 590 irreducible k-points): 30 s on 4 vCPUs (AMD EPYC).", "Together these used 95 vCPU-minutes."]}}